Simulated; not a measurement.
{"formula": "VNi5Pt6", "space_group": "Cmmm", "property": "plasma frequency and Fermi velocity", "method": {"name": "r²SCAN", "program": "The DFT code and BoltzTraP2 26.3.1", "known_error": "In our tests on 28 metals, its plasma frequencies missed the measured ones by 13% in the median and were mostly too high, most of all in the magnets Fe and FeSn, at 1.7 and 2.6 times the measured."}, "notes": ["BoltzTraP2 interpolated the bands from 1463 irreducible k-points. The sums over the Fermi surface are at 300 K, without spin–orbit coupling. The plasma frequency is Drude's, unscreened. All electrons are taken to have one mean free path λ, which isn't calculated. Correlations that make electrons heavier are left out.", "These are the figures of the magnetic order that is given, and can change much with that order.", "The remaining notes are on the crystal's structure and ground state.", "r²SCAN can give a metal moments that are too large, or that the real one lacks, and can choose the wrong order."], "values": {"plasma_frequency_eV": 4.41, "rms_fermi_velocity_1e5_m_per_s": 3.46, "resistivity_times_mean_free_path_1e-16_ohm_m2": 10.3, "lowest_plasma_frequency_eV": 4.14, "highest_plasma_frequency_eV": 4.57, "resistivity_times_mean_free_path_along_best_axis_1e-16_ohm_m2": 9.62, "resistivity_times_mean_free_path_along_worst_axis_1e-16_ohm_m2": 11.9, "spin_polarisation_of_current_percent": 19}, "structure": {"cell": {"a": 3.816, "b": 11.453, "c": 7.26}, "sites": [["V", "2a", 0, 0, 0], ["Ni", "2d", 0, 0, 0.5], ["Ni", "4i", 0, 0.3347, 0], ["Ni", "4j", 0, 0.3383, 0.5], ["Pt", "4l", 0, 0.5, 0.2436], ["Pt", "8n", 0, 0.1671, 0.2508]], "relaxed_in": "r²SCAN", "starting_structure": "a calculated one from the Alexandria database"}, "ground_state": {"method": "r²SCAN", "program": "dft", "energy_above_hull_meV_per_atom": 0, "magnetic_order": "ferrimagnetic"}, "notes_on_the_results": {"notes": ["The plasma frequency is 4.57 eV along a, 4.52 along b and 4.14 along c, with a root mean square of 4.41.", "The resistivity times λ is 9.62 × 10⁻¹⁶ Ω m² along a, 9.64 along b and 11.9 along c, with a harmonic mean of 10.3.", "The mean plasma frequency is 3.40 eV for the majority spin and 2.81 eV for the minority spin, which add in squares. In these sums the two spins have 0.18 and 0.64 states per eV and atom, with root-mean-square velocities of 5.65 and 2.50 × 10⁵ m/s. With one relaxation time, the current's spin polarisation is 19%, in favour of the majority spin."]}, "run_times": {"this_property": ["r²SCAN single point with band energies, 11 runs (12 atoms, 540 k-points, spin-polarised): from 27 s (bands at 99 k-points) to 62 s (bands at 320 k-points) on 16 vCPUs (AMD EPYC), summing to 7.7 min.", "BoltzTraP2, band interpolation and Boltzmann transport, 4 runs (12 atoms): from 8 s (20 bands, 99 irreducible k-points) to 27 s (21 bands, 1,463 irreducible k-points) on 4 vCPUs (AMD EPYC), summing to 64 s.", "Together these used 2.1 vCPU-hours."]}}